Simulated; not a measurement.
{"formula": "Nd2Sb", "space_group": "I4/mmm", "property": "Bader charges", "method": {"name": "r²SCAN+rVV10, with Bader's analysis of the density", "program": "our DFT code", "known_error": "In our tests on ten compounds of lanthanides with 4f in the core, our DFT code's charge on the lanthanide was 0.03 to 0.08 e higher than VASP's, and no other element's differed by more."}, "notes": ["Sites are numbered by element in the order of the structure's list, and are given only where an element's atoms differ by 0.05 e or more.", "A Bader charge is not an oxidation state: in a salt it's usually smaller, and in an alloy it also counts how the atoms share the space.", "Our own script averages the atoms' charges, and gives any maximum of the density on a bond between two like atoms of a non-metal or metalloid to those atoms.", "The values leave out spin–orbit coupling.", "The remaining notes are on the crystal's structure and ground state.", "Nd is calculated as trivalent, with its 4f electrons held in the core, so their moment and levels are left out. Its PAW file is pslibrary's, regenerated with an added f projector that was set by agreement with VASP.", "The ground state's values with spin–orbit coupling are our DFT code's without it, plus the changes that VASP finds in r²SCAN, since our DFT code can't add it with our PAW files that hold 4f electrons in the core."], "caution": "Some of these results are doubtful; see the notes after them.", "values": {"mean_charges_e": null}, "structure": {"cell": {"a": 4.538, "c": 17.75}, "sites": [["Nd", "4c", 0, 0.5, 0], ["Nd", "4e", 0, 0, 0.18], ["Sb", "4e", 0, 0, 0.3621]], "relaxed_in": "r²SCAN+rVV10", "starting_structure": "a measured one from the Crystallography Open Database"}, "ground_state": {"method": "r²SCAN+rVV10", "program": "our DFT code", "energy_above_hull_meV_per_atom": 0, "magnetic_order_without_4f_moments": "ferromagnetic"}, "notes_on_the_results": {"notes": ["A run for this analysis departs from the ground state's: a moment differs by 0.27 μB. So one of the two isn't converged, or they are in different states. For that reason its figures, which follow, don't count as the crystal's values.", "Bader charges, in e, as each element's mean: Nd +0.95 and Sb −1.89.", "Where an element's atoms differ, their charges by site are: Nd1 +0.59 and Nd2 +1.30.", "The atoms' regions have mean volumes, in Å³, of: Nd 25.4 and Sb 40.7.", "The remaining notes are on the crystal's structure and ground state.", "DFT often gives a metal weak moments, outside its 4f shells, that the real one lacks, so this one's may not be real."]}, "run_times": {"this_property": ["Our DFT code, r²SCAN+rVV10 single point with Bader charges (6 atoms, 512 k-points, spin-polarised): 1.9 min on 4 vCPUs (AMD EPYC)."]}}